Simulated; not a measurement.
{"formula": "Zr5Ge4", "space_group": "P4_12_12", "property": "core-level shift in X-ray photoemission", "of": {"line": "Zr 3d", "reference": "zirconium, in space group 194"}, "method": {"name": "r²SCAN without spin–orbit coupling, with a core electron lifted to the Fermi level on one atom in a supercell of 72 atoms, and the valence electrons relaxed (ΔSCF). Our own script subtracts the reference crystal's result", "program": "VASP 6.6.1", "known_error": "In our tests on 43 lines of metals it missed the measured shifts by 0.3 eV on average, and Pd's and Pt's in intermetallics were about 0.6 too high."}, "notes": ["The sites of Zr are numbered as the structure lists them, and a value without a site is the mean over its atoms.", "A positive shift is a higher binding energy than the reference's. The initial-state part is from the level's depth in the ground state, and the screening part is positive where the hole is screened less well than in the reference. Satellites, vibrations and surfaces are left out.", "The level's depth is from the crystal's own cell, and the screening part from two runs of the supercell with the same settings, with the hole and without. There the hole's atom is a species of its own, and the others may have softer PAW files.", "The reference was calculated at its measured structure."], "caution": "The crystal's structure or ground state is in some doubt; see the notes after the results.", "structure": {"cell": {"a": 7.259, "c": 13.199}, "sites": [["Zr", "4a", 0.1714, 0.1714, 0], ["Zr", "8b", 0.0009, 0.3448, 0.2191], ["Zr", "8b", 0.0017, 0.8462, 0.1231], ["Ge", "8b", 0.0394, 0.3022, 0.8162], ["Ge", "8b", 0.1408, 0.799, 0.9218]], "relaxed_in": "r²SCAN", "starting_structure": "a calculated one from the Materials Project"}, "values": {"binding_energy_from_the_fermi_level_eV": 178.84, "binding_energy_shift_eV": 0.04, "initial_state_part_eV": -0.02, "screening_part_eV": 0.06, "binding_energy_from_the_fermi_level_by_site_eV": {"Zr1": 178.32, "Zr2": 179.32, "Zr3": 178.62}, "binding_energy_shift_by_site_eV": {"Zr1": -0.48, "Zr2": 0.52, "Zr3": -0.18}, "initial_state_part_by_site_eV": {"Zr1": -0.61, "Zr2": 0.53, "Zr3": -0.28}, "screening_part_by_site_eV": {"Zr1": 0.13, "Zr2": -0.01, "Zr3": 0.1}, "counted_from": "the Fermi level", "reference_counted_from": "the Fermi level"}, "ground_state": {"method": "r²SCAN", "program": "our DFT code", "energy_above_hull_meV_per_atom": 0, "magnetic_order": "none"}, "notes_on_the_results": {"notes": ["The remaining notes are on the crystal's structure and ground state.", "Learned potentials relaxed some other structures of this formula and put them higher, and DFT didn't calculate them, so one may still be lower."]}, "run_times": {"this_property": ["VASP, r²SCAN ground state with its core levels, 2 runs: 45 s (2 atoms, 5,733 k-points) and 19 min (36 atoms, 128 k-points) on 16 vCPUs (AMD EPYC).", "VASP, r²SCAN ΔSCF core-level binding energy from a ground state and a core-hole run, 4 runs: from 9.2 min (36 atoms, 48 k-points) to 27 min (72 atoms, 3×3×3 k-mesh) on 16 vCPUs, summing to 75 min.", "Together these used 25 vCPU-hours.", "Its runs, timed or not, include those on its reference."]}}